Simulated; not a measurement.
{"material": "amorphous SiO₂/largely crystalline HfO₂ with an oxide layer of 75% Sr and 25% Ti", "family": "dipole layers between amorphous silica and largely crystalline hafnia", "design": {"dopant": "Ti", "codopant": "Sr", "share": 75}, "added_cations_1e14_per_cm2": {"Sr": 5.44, "Ti": 1.81}, "method": "Learned potentials made this structure. NEP89 quenched the two films, and PET-MAD relaxed them, and then, with every mass set to 25 u, melted the middle of the stack at 5000 K, held it at 3200 K for 4.5 ps, cooled it to 1400 K in 9 ps and then to 100 K, and relaxed it. r²SCAN at 500 eV (PAW, Γ point, dipole correction) then relaxed it for up to 12 steps, towards 0.12 eV/Å. Atoms tagged 0 stayed where the potentials put them, and those tagged 2 moved as one body. The undoped stacks' and crystalline oxides' values were calculated beforehand in the DFT code, with the same PAW files. A threshold shift is the vacuum step of a blank, which is the same stack with a layer of HfO₂, less this stack's.", "check_against_measurements": "This method missed its check: for six elements, differences between mean shifts were 0.32 V off, where 0.25 was allowed and predicting no change gives 0.44. That supports a large change's direction, and not its size. The other quantities are unchecked. Measured with Sr alone, in other stacks: the most negative of five caps of unknown dose (Kirsch et al., Applied Physics Letters, 2008), whose shifts were 0.25 to 0.6 V in size (Sivasubramani et al., VLSI Symposium 2007). Measured with Ti alone, in other stacks: about +0.25 V for 1 nm of its oxide (Maeng et al., Applied Physics Letters 96, 082905, 2010).", "limits": "There is no silicon channel, gate metal or fixed charge, and the layer was put at the interface by hand. The potentials have no explicit long-range electrostatics. PET-MAD's energies favour large dipoles more than r²SCAN's do, so it probably exaggerates differences between layers. The slab's free faces can set its gap. The melt's height is fixed by an assumed volume for each oxide, which the added thickness mostly repeats.", "note": "This is one small glass. Its step scatters from glass to glass by 0.6 to 1.2 V, depending on the layer, so only the mean of many is a prediction. A state's shares are as the DFT code divides it among the atoms, and another division would give other shares.", "zero_of_the_shifts": "The blank only adds HfO₂ to HfO₂, which should shift nothing, yet its vacuum step lies 0.26 ± 0.05 V from that of the stack with no layer, for an unknown cause. So the zero of these shifts is unsure by about that much, and those from the blank were mostly more negative than the measured ones.", "threshold_shift_of_all_cells_V": {"mean": -0.927, "standard_error": 0.08, "cells": 128, "mean_from_the_stack_with_no_layer": -0.662}, "r2SCAN": {"vacuum_step_hafnia_less_silica_eV": -0.543, "slab_gap_eV": 3.1, "highest_filled_state_shares": {"O": 0.93, "Si": 0.03, "Hf": 0.03, "Sr": 0.01, "Ti": 0.01}, "lowest_empty_state_shares": {"O": 0.19, "Si": 0.02, "Hf": 0.0, "Sr": 0.01, "Ti": 0.78}, "threshold_shift_V": -1.843, "largest_force_left_eV_per_angstrom": 0.049, "dopants": {"Sr": {"effective_coordination_number": 5.17, "oxygen_bond_angstrom": 2.525, "share_of_its_oxygens_on_Si": 0.67, "share_of_its_oxygens_on_Hf": 0.46}, "Ti": {"effective_coordination_number": 4.76, "oxygen_bond_angstrom": 1.897, "share_of_its_oxygens_on_Si": 0.64, "share_of_its_oxygens_on_Hf": 0.36}}, "Si_O_Si_bridges": 38, "oxygens_on_one_Si": 20, "O_O_bonds": 0}, "structure_from_the_learned_potentials": {"cell_angstrom": [10.5, 10.5, 29.0], "elements": "O Si Si Si O O O Si O O O Si Si O Si O Si Si Si O Si O O Si O O O Si Si O O O O O Si O O Si O O Si O O O O Si O O Si O O O O Si O Si O O O Si Si O O Si O O O O O O O O Hf O O Hf O O O O Hf O O Hf Hf O Hf O O O Hf O Hf O O O O O Hf O Hf O O O Hf O O Hf O O Hf Hf O O Hf O O O O Hf Hf O O O O Hf O Hf O O Hf O O O Hf O O O Hf O Hf O O Hf Sr O Ti O Ti Sr O O O O Sr O O O Sr O Sr Sr", "tags": "111000111110010001101110010110011100010110000011001010110000011100100001212122111212211222111112212121112212111121222211221111222212112222221121111111111111111111", "positions_angstrom": [[6.74, 0.864, 13.679], [5.735, 8.302, 11.506], [6.794, 6.886, 9.034], [1.159, 3.825, 5.916], [6.919, 7.622, 5.932], [6.469, 1.469, 6.153], [10.007, 4.348, 9.928], [8.347, 4.424, 10.331], [0.418, 1.392, 13.105], [9.063, 10.02, 13.186], [1.074, 10.282, 10.692], [8.874, 3.632, 6.242], [10.361, 4.846, 8.417], [4.59, 3.176, 12.216], [3.841, 4.795, 5.72], [1.033, 4.197, 7.503], [7.846, 0.888, 6.831], [8.185, 1.377, 9.825], [4.235, 10.32, 10.047], [4.77, 3.497, 5.321], [3.651, 2.902, 13.568], [7.644, 0.671, 11.175], [2.08, 9.073, 20.115], [8.081, 8.376, 6.816], [1.217, 0.791, 8.153], [8.326, 4.743, 11.895], [1.856, 8.238, 7.334], [3.473, 9.95, 20.296], [0.358, 0.062, 9.305], [8.982, 2.022, 6.535], [10.392, 9.069, 8.786], [4.713, 7.656, 12.538], [3.398, 10.056, 11.406], [6.986, 5.055, 20.196], [2.26, 1.358, 7.05], [3.602, 4.779, 7.319], [3.718, 9.927, 8.544], [7.602, 10.476, 12.638], [2.317, 4.683, 5.128], [7.788, 2.945, 9.938], [3.868, 2.641, 10.852], [7.567, 8.204, 8.375], [1.594, 2.268, 5.902], [10.159, 4.002, 5.29], [4.715, 6.122, 5.398], [6.066, 3.047, 6.204], [6.318, 8.189, 16.326], [5.499, 9.372, 10.31], [0.318, 7.854, 7.809], [0.245, 6.421, 8.583], [9.778, 1.191, 9.75], [8.157, 9.908, 6.275], [4.644, 1.401, 10.13], [4.162, 3.597, 8.262], [6.928, 8.988, 12.427], [10.13, 5.859, 15.091], [7.372, 3.883, 5.68], [3.384, 2.216, 7.863], [7.768, 0.681, 8.416], [3.17, 9.232, 7.167], [5.41, 7.195, 6.408], [6.411, 7.134, 10.598], [7.694, 5.564, 9.363], [10.49, 0.023, 13.93], [5.585, 6.609, 7.923], [2.811, 0.039, 6.274], [3.967, 3.902, 9.82], [9.612, 7.793, 6.688], [8.996, 4.578, 7.564], [4.389, 8.449, 6.476], [5.712, 3.369, 7.776], [10.462, 10.44, 15.482], [4.234, 10.478, 23.444], [9.539, 5.236, 19.987], [5.707, 10.479, 22.059], [5.804, 8.594, 18.443], [2.942, 8.736, 23.816], [8.227, 6.978, 21.864], [4.506, 9.397, 14.569], [9.527, 8.58, 19.594], [0.374, 1.893, 18.731], [8.23, 3.478, 21.866], [9.152, 6.462, 17.778], [4.234, 3.479, 23.446], [6.818, 5.232, 22.35], [1.751, 3.602, 18.097], [8.373, 3.431, 19.784], [5.702, 6.98, 22.056], [0.135, 1.728, 23.867], [0.135, 8.73, 23.869], [5.754, 1.548, 18.497], [1.72, 5.214, 20.192], [5.031, 0.748, 14.778], [6.982, 10.343, 18.35], [4.059, 7.783, 17.987], [2.981, 10.48, 21.858], [5.382, 8.728, 23.872], [7.092, 8.651, 20.22], [9.486, 3.478, 23.447], [0.708, 5.404, 16.205], [1.568, 5.233, 22.345], [4.487, 3.212, 18.45], [6.112, 5.17, 16.531], [6.956, 1.687, 20.257], [1.572, 1.731, 22.343], [0.45, 6.982, 22.054], [6.77, 6.65, 14.295], [6.822, 1.729, 22.352], [2.476, 3.941, 13.787], [1.802, 1.918, 20.184], [7.593, 6.555, 16.289], [8.413, 6.951, 19.734], [5.706, 3.48, 22.059], [5.244, 0.93, 16.677], [1.571, 8.731, 22.342], [0.455, 10.481, 22.053], [0.133, 5.23, 23.869], [5.38, 5.23, 23.872], [9.422, 7.358, 15.316], [2.95, 3.643, 19.726], [9.484, 6.98, 23.446], [8.232, 10.473, 21.866], [7.023, 3.207, 18.253], [9.53, 1.755, 20.192], [2.351, 2.255, 11.271], [8.529, 10.344, 19.716], [2.979, 3.481, 21.862], [9.489, 10.477, 23.445], [8.193, 5.232, 23.82], [8.195, 1.731, 23.821], [0.336, 5.266, 18.346], [2.939, 5.235, 23.816], [4.156, 5.439, 19.489], [4.52, 8.717, 20.245], [6.82, 8.73, 22.349], [2.975, 6.989, 21.86], [0.454, 3.482, 22.054], [2.943, 1.732, 23.815], [4.231, 6.981, 23.444], [5.383, 1.729, 23.872], [2.99, 7.145, 19.545], [1.464, 6.936, 18.304], [8.193, 8.729, 23.822], [5.835, 4.858, 18.483], [0.088, 8.695, 17.175], [0.277, 5.959, 13.582], [1.94, 0.456, 12.145], [3.866, 6.692, 15.006], [5.243, 7.713, 14.71], [0.467, 3.702, 12.411], [3.319, 1.283, 13.612], [9.976, 0.245, 18.25], [4.747, 2.96, 14.776], [4.122, 0.616, 19.413], [3.12, 4.666, 16.097], [8.745, 4.976, 15.16], [6.774, 6.836, 18.414], [9.718, 3.414, 18.211], [2.396, 7.479, 13.279], [1.211, 9.568, 13.277], [8.638, 7.188, 12.874], [6.777, 4.172, 13.984]]}, "structure_after_r2SCAN": {"cell_angstrom": [10.5, 10.5, 29.0], "elements": "O Si Si Si O O O Si O O O Si Si O Si O Si Si Si O Si O O Si O O O Si Si O O O O O Si O O Si O O Si O O O O Si O O Si O O O O Si O Si O O O Si Si O O Si O O O O O O O O Hf O O Hf O O O O Hf O O Hf Hf O Hf O O O Hf O Hf O O O O O Hf O Hf O O O Hf O O Hf O O Hf Hf O O Hf O O O O Hf Hf O O O O Hf O Hf O O Hf O O O Hf O O O Hf O Hf O O Hf Sr O Ti O Ti Sr O O O O Sr O O O Sr O Sr Sr", "tags": "111000111110010001101110010110011100010110000011001010110000011100100001212122111212211222111112212121112212111121222211221111222212112222221121111111111111111111", "positions_angstrom": [[6.822, 0.856, 13.637], [5.793, 8.309, 11.464], [6.811, 6.87, 9.014], [1.159, 3.825, 5.916], [6.919, 7.622, 5.932], [6.469, 1.469, 6.153], [10.005, 4.339, 9.916], [8.342, 4.403, 10.303], [0.466, 1.322, 13.122], [9.124, 9.96, 13.205], [1.048, 10.268, 10.696], [8.874, 3.632, 6.242], [10.361, 4.846, 8.417], [4.595, 3.139, 12.2], [3.841, 4.795, 5.72], [1.033, 4.197, 7.503], [7.846, 0.888, 6.831], [8.212, 1.376, 9.812], [4.261, 10.307, 10.036], [4.77, 3.497, 5.321], [3.656, 2.838, 13.55], [7.746, 0.654, 11.173], [2.166, 8.824, 19.953], [8.081, 8.376, 6.816], [1.217, 0.791, 8.153], [8.312, 4.696, 11.864], [1.856, 8.238, 7.334], [3.568, 9.677, 20.152], [0.365, 0.067, 9.307], [8.982, 2.022, 6.535], [10.392, 9.069, 8.786], [4.762, 7.629, 12.45], [3.397, 9.986, 11.354], [7.088, 4.817, 20.034], [2.26, 1.358, 7.05], [3.602, 4.779, 7.319], [3.718, 9.927, 8.544], [7.686, 10.441, 12.627], [2.317, 4.683, 5.128], [7.779, 2.932, 9.901], [3.861, 2.62, 10.84], [7.567, 8.204, 8.375], [1.594, 2.268, 5.902], [10.159, 4.002, 5.29], [4.715, 6.122, 5.398], [6.066, 3.047, 6.204], [6.371, 8.033, 16.221], [5.551, 9.39, 10.28], [0.318, 7.854, 7.809], [0.245, 6.421, 8.583], [9.803, 1.229, 9.699], [8.157, 9.908, 6.275], [4.658, 1.388, 10.129], [4.162, 3.597, 8.262], [6.99, 8.97, 12.389], [10.188, 5.746, 14.948], [7.372, 3.883, 5.68], [3.384, 2.216, 7.863], [7.768, 0.681, 8.416], [3.17, 9.232, 7.167], [5.41, 7.195, 6.408], [6.462, 7.135, 10.569], [7.693, 5.54, 9.328], [10.563, -0.06, 13.934], [5.585, 6.609, 7.923], [2.811, 0.039, 6.274], [3.956, 3.894, 9.817], [9.612, 7.793, 6.688], [8.996, 4.578, 7.564], [4.389, 8.449, 6.476], [5.712, 3.369, 7.776], [10.612, 10.34, 15.482], [4.347, 10.224, 23.29], [9.645, 4.996, 19.838], [5.82, 10.225, 21.906], [5.87, 8.382, 18.347], [3.055, 8.482, 23.663], [8.34, 6.723, 21.711], [4.592, 9.34, 14.434], [9.614, 8.325, 19.436], [0.481, 1.642, 18.566], [8.343, 3.224, 21.712], [9.216, 6.212, 17.633], [4.347, 3.225, 23.293], [6.931, 4.977, 22.197], [1.862, 3.39, 17.934], [8.494, 3.19, 19.629], [5.814, 6.726, 21.903], [0.248, 1.474, 23.714], [0.248, 8.476, 23.716], [5.884, 1.31, 18.381], [1.826, 4.98, 20.045], [5.09, 0.683, 14.685], [7.095, 10.105, 18.205], [4.136, 7.564, 17.855], [3.094, 10.226, 21.705], [5.495, 8.473, 23.719], [7.184, 8.412, 20.075], [9.599, 3.224, 23.294], [0.752, 5.231, 16.042], [1.681, 4.979, 22.192], [4.624, 2.946, 18.399], [6.213, 4.969, 16.37], [7.09, 1.438, 20.106], [1.684, 1.477, 22.19], [0.563, 6.728, 21.901], [6.817, 6.561, 14.169], [6.934, 1.475, 22.199], [2.487, 3.879, 13.754], [1.927, 1.662, 20.007], [7.647, 6.408, 16.167], [8.493, 6.708, 19.582], [5.819, 3.226, 21.906], [5.349, 0.748, 16.556], [1.684, 8.477, 22.189], [0.568, 10.226, 21.9], [0.246, 4.976, 23.716], [5.493, 4.976, 23.719], [9.471, 7.233, 15.214], [3.037, 3.404, 19.571], [9.597, 6.725, 23.293], [8.345, 10.219, 21.713], [7.142, 2.972, 18.094], [9.657, 1.523, 20.038], [2.347, 2.215, 11.233], [8.633, 10.107, 19.574], [3.092, 3.227, 21.709], [9.602, 10.223, 23.292], [8.306, 4.977, 23.667], [8.308, 1.477, 23.668], [0.411, 5.014, 18.196], [3.052, 4.981, 23.662], [4.238, 5.201, 19.263], [4.6, 8.427, 20.153], [6.933, 8.475, 22.196], [3.088, 6.734, 21.707], [0.567, 3.227, 21.901], [3.056, 1.478, 23.662], [4.344, 6.727, 23.291], [5.496, 1.475, 23.719], [3.071, 6.883, 19.403], [1.577, 6.663, 18.123], [8.306, 8.474, 23.669], [5.948, 4.615, 18.332], [0.214, 8.465, 17.084], [0.344, 5.914, 13.447], [1.972, 0.412, 12.142], [3.905, 6.64, 14.871], [5.307, 7.645, 14.607], [0.462, 3.633, 12.423], [3.332, 1.218, 13.543], [10.076, -0.008, 18.134], [4.753, 2.87, 14.75], [4.268, 0.284, 19.233], [3.185, 4.678, 16.041], [8.818, 4.848, 14.959], [6.843, 6.618, 18.262], [9.824, 3.168, 18.048], [2.459, 7.405, 13.13], [1.268, 9.505, 13.236], [8.694, 7.113, 12.78], [6.794, 4.069, 13.9]]}, "run_times": ["melt and quench of 2 cells with the learned potential PET-MAD, 64 runs (162 atoms): 2,042 to 5,028 s each on 4 vCPUs (AMD EPYC, Intel Xeon).", "r²SCAN relaxation, 128 runs (162 atoms): 118 to 1,230 s each on 16 vCPUs (AMD EPYC, Intel Xeon).", "HSE06 single point, 4 runs (162 atoms): 370 to 527 s each on 16 vCPUs (AMD EPYC)."]}